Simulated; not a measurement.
{"formula": "MnHf(SO4)3", "space_group": "R3c", "property": "infrared spectrum", "method": {"name": "r²SCAN+U (U = 1.7 eV on Mn), from the harmonic vibrations at Γ and the Born charges, with those charges from Berry phases, and with the electronic permittivity in HSE06", "program": "dft", "known_error": "In our tests of r²SCAN on 200 measured infrared and Raman lines of 41 crystals, half of the frequencies were within 1.6% and nine in ten within 7%, soft ones worst, but no intensity was compared with a measurement; none of those tests was on a magnet."}, "notes": ["In our tests HSE06's electronic permittivity was 5% below the measured one in MnO, and 7 to 25% below PBEsol+U's in four oxides.", "By symmetry, the optical modes are 16A1 + 33E, seen in both Raman and infrared spectra; and 17A2, seen in neither.", "Only a few kinds of bond are examined in naming a mode's motion, so it may also stretch others.", "The lines are at their harmonic, transverse frequencies. Stability away from Γ wasn't calculated. Intensities are areas, averaged over directions and for a mole of the formula as it's written. A relative one has the largest as 100, and is null where symmetry forbids the line. Brackets give the direction of the field that is absorbed. Only the main shares of the kinetic energy are given.", "The values leave out spin–orbit coupling.", "The remaining notes are on the crystal's structure and ground state.", "In our tests on oxides of divalent Mn or Ni, the gap in r²SCAN with a U was mostly too narrow, by up to 1.8 eV.", "r²SCAN+U can choose the wrong magnetic order, or give one to a crystal that really has none."], "caution": "Some of these results are doubtful; see the notes after them.", "values": {"infrared_active_lines": 49, "strongest_line_cm-1": 965, "its_intensity_km_per_mol": 3008, "total_intensity_km_per_mol": 16101, "highest_polar_longitudinal_frequency_cm-1": 1316, "lines": [{"frequency_cm-1": 44, "symmetry": "A2", "relative_intensity": null, "raman_active": false, "kinetic_energy": "O 90%", "motion": "turns SO₄ groups"}, {"frequency_cm-1": 46, "symmetry": "E (⊥ c)", "relative_intensity": 0, "raman_active": true, "kinetic_energy": "O 91%", "motion": "turns SO₄ groups"}, {"frequency_cm-1": 80, "symmetry": "E (⊥ c)", "relative_intensity": 0, "raman_active": true, "kinetic_energy": "O 87%", "motion": "turns SO₄ groups"}, {"frequency_cm-1": 93, "symmetry": "A1 (∥ c)", "relative_intensity": 0, "raman_active": true, "kinetic_energy": "O 56%, Mn 21%, Hf 21%"}, {"frequency_cm-1": 94, "symmetry": "E (⊥ c)", "relative_intensity": 0, "raman_active": true, "kinetic_energy": "O 67%"}, {"frequency_cm-1": 97, "symmetry": "E (⊥ c)", "relative_intensity": 0, "raman_active": true, "kinetic_energy": "O 50%, Hf 30%"}, {"frequency_cm-1": 103, "symmetry": "A1 (∥ c)", "relative_intensity": 0, "raman_active": true, "kinetic_energy": "O 63%, S 24%", "motion": "shifts SO₄ groups"}, {"frequency_cm-1": 108, "symmetry": "A2", "relative_intensity": null, "raman_active": false, "kinetic_energy": "O 52%, S 21%, Hf 20%"}, {"frequency_cm-1": 109, "symmetry": "E (⊥ c)", "relative_intensity": 0, "raman_active": true, "kinetic_energy": "O 70%"}, {"frequency_cm-1": 122, "symmetry": "A1 (∥ c)", "relative_intensity": 2, "raman_active": true, "kinetic_energy": "O 64%, S 23%", "motion": "shifts SO₄ groups"}, {"frequency_cm-1": 123, "symmetry": "E (⊥ c)", "relative_intensity": 0, "raman_active": true, "kinetic_energy": "O 65%, S 21%", "motion": "shifts SO₄ groups"}, {"frequency_cm-1": 131, "symmetry": "A2", "relative_intensity": null, "raman_active": false, "kinetic_energy": "O 83%", "motion": "turns SO₄ groups"}, {"frequency_cm-1": 133, "symmetry": "A1 (∥ c)", "relative_intensity": 0, "raman_active": true, "kinetic_energy": "O 96%", "motion": "turns SO₄ groups"}, {"frequency_cm-1": 140, "symmetry": "E (⊥ c)", "relative_intensity": 3, "raman_active": true, "kinetic_energy": "O 63%"}, {"frequency_cm-1": 153, "symmetry": "E (⊥ c)", "relative_intensity": 0, "raman_active": true, "kinetic_energy": "O 85%", "motion": "turns SO₄ groups"}, {"frequency_cm-1": 161, "symmetry": "E (⊥ c)", "relative_intensity": 6, "raman_active": true, "kinetic_energy": "O 81%", "motion": "turns SO₄ groups"}, {"frequency_cm-1": 173, "symmetry": "A2", "relative_intensity": null, "raman_active": false, "kinetic_energy": "O 88%", "motion": "turns SO₄ groups"}, {"frequency_cm-1": 182, "symmetry": "A1 (∥ c)", "relative_intensity": 6, "raman_active": true, "kinetic_energy": "O 79%", "motion": "turns SO₄ groups"}, {"frequency_cm-1": 183, "symmetry": "A2", "relative_intensity": null, "raman_active": false, "kinetic_energy": "Hf 44%, O 35%"}, {"frequency_cm-1": 183, "symmetry": "E (⊥ c)", "relative_intensity": 2, "raman_active": true, "kinetic_energy": "O 64%"}, {"frequency_cm-1": 190, "symmetry": "E (⊥ c)", "relative_intensity": 3, "raman_active": true, "kinetic_energy": "Hf 42%, O 39%"}, {"frequency_cm-1": 216, "symmetry": "A2", "relative_intensity": null, "raman_active": false, "kinetic_energy": "Mn 47%, O 28%, Hf 17%"}, {"frequency_cm-1": 220, "symmetry": "E (⊥ c)", "relative_intensity": 0, "raman_active": true, "kinetic_energy": "Mn 56%, O 27%, Hf 16%"}, {"frequency_cm-1": 235, "symmetry": "A2", "relative_intensity": null, "raman_active": false, "kinetic_energy": "O 55%, S 20%, Mn 18%", "motion": "shifts SO₄ groups"}, {"frequency_cm-1": 247, "symmetry": "A1 (∥ c)", "relative_intensity": 3, "raman_active": true, "kinetic_energy": "O 49%, Mn 44%", "motion": "stretches Mn–O"}, {"frequency_cm-1": 249, "symmetry": "E (⊥ c)", "relative_intensity": 19, "raman_active": true, "kinetic_energy": "O 50%, Mn 39%", "motion": "stretches Mn–O"}, {"frequency_cm-1": 281, "symmetry": "A1 (∥ c)", "relative_intensity": 22, "raman_active": true, "kinetic_energy": "O 77%, Hf 16%"}, {"frequency_cm-1": 283, "symmetry": "E (⊥ c)", "relative_intensity": 14, "raman_active": true, "kinetic_energy": "O 84%", "motion": "shifts SO₄ groups"}, {"frequency_cm-1": 296, "symmetry": "E (⊥ c)", "relative_intensity": 10, "raman_active": true, "kinetic_energy": "O 81%", "motion": "shifts SO₄ groups"}, {"frequency_cm-1": 336, "symmetry": "A2", "relative_intensity": null, "raman_active": false, "kinetic_energy": "O 83%, S 17%", "motion": "shifts SO₄ groups"}, {"frequency_cm-1": 413, "symmetry": "E (⊥ c)", "relative_intensity": 0, "raman_active": true, "kinetic_energy": "O 100%", "motion": "bends SO₄ groups"}, {"frequency_cm-1": 430, "symmetry": "E (⊥ c)", "relative_intensity": 0, "raman_active": true, "kinetic_energy": "O 99%", "motion": "bends SO₄ groups"}, {"frequency_cm-1": 435, "symmetry": "A2", "relative_intensity": null, "raman_active": false, "kinetic_energy": "O 98%", "motion": "bends SO₄ groups"}, {"frequency_cm-1": 440, "symmetry": "A1 (∥ c)", "relative_intensity": 0, "raman_active": true, "kinetic_energy": "O 100%", "motion": "bends SO₄ groups"}, {"frequency_cm-1": 442, "symmetry": "E (⊥ c)", "relative_intensity": 0, "raman_active": true, "kinetic_energy": "O 99%", "motion": "bends SO₄ groups"}, {"frequency_cm-1": 447, "symmetry": "E (⊥ c)", "relative_intensity": 0, "raman_active": true, "kinetic_energy": "O 99%", "motion": "bends SO₄ groups"}, {"frequency_cm-1": 450, "symmetry": "A1 (∥ c)", "relative_intensity": 0, "raman_active": true, "kinetic_energy": "O 98%", "motion": "bends SO₄ groups"}, {"frequency_cm-1": 452, "symmetry": "A2", "relative_intensity": null, "raman_active": false, "kinetic_energy": "O 98%", "motion": "bends SO₄ groups"}, {"frequency_cm-1": 576, "symmetry": "E (⊥ c)", "relative_intensity": 0, "raman_active": true, "kinetic_energy": "O 74%, S 26%", "motion": "bends SO₄ groups"}, {"frequency_cm-1": 585, "symmetry": "E (⊥ c)", "relative_intensity": 7, "raman_active": true, "kinetic_energy": "O 73%, S 26%", "motion": "bends SO₄ groups"}, {"frequency_cm-1": 585, "symmetry": "A1 (∥ c)", "relative_intensity": 2, "raman_active": true, "kinetic_energy": "O 72%, S 26%", "motion": "bends SO₄ groups"}, {"frequency_cm-1": 593, "symmetry": "A2", "relative_intensity": null, "raman_active": false, "kinetic_energy": "O 77%, S 23%", "motion": "bends SO₄ groups"}, {"frequency_cm-1": 610, "symmetry": "E (⊥ c)", "relative_intensity": 0, "raman_active": true, "kinetic_energy": "O 57%, S 43%", "motion": "bends SO₄ groups"}, {"frequency_cm-1": 618, "symmetry": "A1 (∥ c)", "relative_intensity": 0, "raman_active": true, "kinetic_energy": "O 63%, S 34%", "motion": "bends SO₄ groups"}, {"frequency_cm-1": 619, "symmetry": "E (⊥ c)", "relative_intensity": 0, "raman_active": true, "kinetic_energy": "O 63%, S 35%", "motion": "bends SO₄ groups"}, {"frequency_cm-1": 624, "symmetry": "A2", "relative_intensity": null, "raman_active": false, "kinetic_energy": "O 62%, S 38%", "motion": "bends SO₄ groups"}, {"frequency_cm-1": 649, "symmetry": "A1 (∥ c)", "relative_intensity": 2, "raman_active": true, "kinetic_energy": "O 68%, S 32%", "motion": "bends SO₄ groups"}, {"frequency_cm-1": 650, "symmetry": "E (⊥ c)", "relative_intensity": 0, "raman_active": true, "kinetic_energy": "O 70%, S 29%", "motion": "bends SO₄ groups"}, {"frequency_cm-1": 657, "symmetry": "E (⊥ c)", "relative_intensity": 2, "raman_active": true, "kinetic_energy": "O 72%, S 27%", "motion": "bends SO₄ groups"}, {"frequency_cm-1": 658, "symmetry": "A2", "relative_intensity": null, "raman_active": false, "kinetic_energy": "O 71%, S 27%", "motion": "bends SO₄ groups"}, {"frequency_cm-1": 964, "symmetry": "E (⊥ c)", "relative_intensity": 91, "raman_active": true, "kinetic_energy": "O 61%, S 39%", "motion": "stretches S–O antisymmetrically"}, {"frequency_cm-1": 965, "symmetry": "A1 (∥ c)", "relative_intensity": 100, "raman_active": true, "kinetic_energy": "O 59%, S 41%", "motion": "stretches S–O antisymmetrically"}, {"frequency_cm-1": 970, "symmetry": "E (⊥ c)", "relative_intensity": 63, "raman_active": true, "kinetic_energy": "O 63%, S 37%", "motion": "stretches S–O antisymmetrically"}, {"frequency_cm-1": 1020, "symmetry": "E (⊥ c)", "relative_intensity": 13, "raman_active": true, "kinetic_energy": "O 88%", "motion": "stretches S–O"}, {"frequency_cm-1": 1030, "symmetry": "A2", "relative_intensity": null, "raman_active": false, "kinetic_energy": "O 90%", "motion": "stretches S–O"}, {"frequency_cm-1": 1040, "symmetry": "E (⊥ c)", "relative_intensity": 12, "raman_active": true, "kinetic_energy": "O 91%", "motion": "stretches S–O"}, {"frequency_cm-1": 1084, "symmetry": "A1 (∥ c)", "relative_intensity": 0, "raman_active": true, "kinetic_energy": "O 99%", "motion": "stretches S–O symmetrically"}, {"frequency_cm-1": 1153, "symmetry": "E (⊥ c)", "relative_intensity": 10, "raman_active": true, "kinetic_energy": "O 71%, S 29%", "motion": "stretches S–O"}, {"frequency_cm-1": 1166, "symmetry": "E (⊥ c)", "relative_intensity": 41, "raman_active": true, "kinetic_energy": "O 68%, S 32%", "motion": "stretches S–O antisymmetrically"}, {"frequency_cm-1": 1166, "symmetry": "A2", "relative_intensity": null, "raman_active": false, "kinetic_energy": "O 69%, S 31%", "motion": "stretches S–O antisymmetrically"}, {"frequency_cm-1": 1201, "symmetry": "A2", "relative_intensity": null, "raman_active": false, "kinetic_energy": "O 65%, S 35%", "motion": "stretches S–O antisymmetrically"}, {"frequency_cm-1": 1240, "symmetry": "E (⊥ c)", "relative_intensity": 5, "raman_active": true, "kinetic_energy": "O 56%, S 44%", "motion": "stretches S–O antisymmetrically"}, {"frequency_cm-1": 1242, "symmetry": "A1 (∥ c)", "relative_intensity": 23, "raman_active": true, "kinetic_energy": "O 62%, S 38%", "motion": "stretches S–O antisymmetrically"}, {"frequency_cm-1": 1267, "symmetry": "E (⊥ c)", "relative_intensity": 50, "raman_active": true, "kinetic_energy": "O 56%, S 44%", "motion": "stretches S–O antisymmetrically"}, {"frequency_cm-1": 1270, "symmetry": "A1 (∥ c)", "relative_intensity": 18, "raman_active": true, "kinetic_energy": "O 58%, S 42%", "motion": "stretches S–O antisymmetrically"}, {"frequency_cm-1": 1347, "symmetry": "A2", "relative_intensity": null, "raman_active": false, "kinetic_energy": "O 57%, S 43%", "motion": "stretches S–O antisymmetrically"}]}, "structure": {"cell": {"a": 8.633, "c": 23.951}, "sites": [["Mn", "6a", 0, 0, 0.0066], ["Hf", "6a", 0, 0, 0.2068], ["S", "18b", 0.0474, 0.3787, 0.273], ["O", "18b", 0.0636, 0.2228, 0.5611], ["O", "18b", 0.0566, 0.2162, 0.2558], ["O", "18b", 0.1251, 0.4669, 0.6227], ["O", "18b", 0.171, 0.4521, 0.3223]], "relaxed_in": "r²SCAN+U (U = 1.7 eV on Mn)", "starting_structure": "a guess, made by putting other elements into another crystal's structure, and relaxing or resizing it with learned potentials"}, "ground_state": {"method": "r²SCAN+U", "program": "dft", "energy_above_hull_meV_per_atom": 0, "magnetic_order": "antiferromagnetic"}, "notes_on_the_results": {"notes": ["The second strongest line, at 964 cm⁻¹, is 91% as strong as the strongest, so a small error could make them change places.", "The Born charges, as means over directions and each element's atoms, are 2.66 for Mn, 5.71 for Hf, 4.19 for S and −1.75 for O. A line's dipole needn't follow from the mean Born charges, since their principal values run from 3.34 to 5.29 for S and from −4.51 to −0.78 for O."]}, "run_times": {"this_property": ["r²SCAN+U finite-difference Γ-point phonons with their ground state (34 atoms, 25 k-points, spin-polarised): 28 min on 16 vCPUs (Intel Xeon).", "r²SCAN+U single point with Berry-phase polarisation, 35 runs (34 atoms, 3×3×3 k-mesh, spin-polarised): 17 to 64 s each on 16 vCPUs, summing to 25 min.", "HSE06 single point (34 atoms, 9 k-points, spin-polarised): 1.8 min on 16 vCPUs (Intel Xeon).", "HSE06 DFPT permittivity and Born charges with their ground state (34 atoms, 9 k-points, further k-points of its own for the field's response, spin-polarised): 11 min on 32 vCPUs (Intel Xeon).", "Together these used 21 vCPU-hours."]}}